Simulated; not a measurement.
{"formula": "WSe2", "space_group": "P6_3/mmc", "property": "point defect", "of": {"defect": "interstitial Al"}, "method": {"name": "HSE06 supercell at one k-point, with the atoms relaxed from where r²SCAN+rVV10 left them after a search in PBEsol, and corrected for its size, with r²SCAN+rVV10's changes of energy in a larger supercell of 114 atoms", "program": "VASP 6.6.1, with our DFT code for the band gap and the permittivities, and pydefect 0.10.1 for the correction", "known_error": "This sort of defect wasn't checked systematically, but donors' levels deeper than 0.1 eV were 0.3 eV from measured ones on average, and anion vacancies' 0.5 eV; those tests had no larger supercell and no relaxation in the hybrid. This method failed a later check on impurities of many sorts, though it would have passed without the cases in Ge. It missed 11 of 52 measured levels, and we allowed at most a fifth. With each missed one put at a band edge, it was off by 17% of the gap on average, and a guess of mid-gap by 24%. That leaves out 54 more, which it hadn't settled or hadn't been run for. Of the 33 in hosts other than Ge it missed 2, and was off by 9%, against that guess's 24%."}, "notes": ["Charges from +3 to +1 were calculated, in a supercell of 54 atoms whose images lie 9.9 Å apart. There, at one mean-value k-point, away from Γ, VASP relaxed ten defect structures with PBEsol, and then, with r²SCAN+rVV10, the best at each charge that the defect held. A relaxation stops, often at its first step in the second functional, once it is predicted to gain under 4 meV more in the first or 8 meV in the second, and that gain is counted. One that runs out of steps may have up to 50 meV left. The size correction (after Kumagai and Oba) uses a static permittivity of 6.4 to 14.6 by axis.", "Each charge's spin was chosen at a k-point that splits degenerate levels, and in PBEsol unless another came close there, so a higher one may be the true one. Only its likeliest places were calculated, so a lower one may have been missed. Only the nearest neighbours are listed, so longer bonds may be left out.", "A shallow level's depth isn't the hybrid's own, since the model takes its mass and permittivity from the study in r²SCAN.", "The remaining notes are on the crystal's structure and ground state.", "The gap in r²SCAN+rVV10 is typically 20 to 30% too narrow, by our tests."], "caution": "Some of these results are doubtful; see the notes after them.", "structure": {"cell": {"a": 3.3, "c": 13.149}, "sites": [["W", "2c", "1/3", "2/3", 0.25], ["Se", "4f", "1/3", "2/3", 0.6233]], "relaxed_in": "r²SCAN+rVV10", "starting_structure": "a measured one from the Crystallography Open Database"}, "values": {"host_band_gap_eV": 1.52, "stable_charges": [3, 2, 1, 0], "further_charges_may_be_stable": true, "transition_levels": [{"charges": "+3/+2", "above_valence_band_eV": 0.04, "below_conduction_band_eV": 1.48}, {"charges": "+2/+1", "above_valence_band_eV": 0.35, "below_conduction_band_eV": 1.17}, {"charges": "+1/0", "above_valence_band_eV": 1.46, "below_conduction_band_eV": 0.06, "kind": "shallow donor"}], "capture_of_a_carrier": {"charge_before": 2, "captures": "electron", "zero_phonon_line_eV": 1.17, "relaxation_energy_eV": 0.05, "mean_phonon_energy_meV": null, "huang_rhys_factor": null, "classical_barrier_to_nonradiative_capture_eV": null, "emission_peak_if_radiative_eV": 1.12, "emission_width_at_300_K_eV": 0.12}}, "ground_state": {"method": "r²SCAN+rVV10", "program": "our DFT code", "energy_above_hull_meV_per_atom": 0, "magnetic_order": "none"}, "notes_on_the_results": {"notes": ["VASP then relaxed the perfect cell and three of the defect's structures in HSE06, on the same lattice but without dispersion forces. The perfect cell's atoms moved by up to 0.02 Å, which gained 0.13 eV, and the defect's structures were given the same moves beforehand. The valence-band top is the perfect cell's highest level, moved by r²SCAN's step from its k-point to the true top. The gap of 1.52 eV is HSE06's by our DFT code on r²SCAN's structure, plus the 0.02 eV by which relaxing widened it at the cell's k-point. These values leave out spin–orbit coupling, which narrows the ground state's gap by 0.08 eV.", "With r²SCAN+rVV10, VASP also relaxed the states that are stable or nearly so in a larger supercell, of 114 atoms whose images lie 14.4 Å apart, and corrected them likewise. That changed their energies by +0.46 eV at +3, +0.16 eV at +2 and −0.02 eV at +1. HSE06 wasn't run in that cell, and its energies at those charges are given the same changes. A still larger cell might move a level by up to as much again, either way.", "As the Fermi level rises through the gap, the defect's charge goes from +3 to +2, then +1, then 0. (+3/+2) lies 0.04 eV above the valence-band top and 1.48 eV below the conduction-band bottom. (+2/+1) lies 0.35 eV above the valence-band top and 1.17 eV below the conduction-band bottom. (+1/0) is shallow: no supercell had that charge, and a hydrogen-like model with a calculated band mass of 0.5 free-electron masses binds it by roughly 0.056 eV. No negative state was found to be stable in the gap.", "Counting from the valence-band top, the study from r²SCAN+rVV10's energies, in HSE06's gap of 1.50 eV on r²SCAN's structure, has (+3/+2) at 0.01 eV; (+2/+1) at 0.36 eV; (+1/0) shallow, about 0.056 eV from the conduction-band bottom by a hydrogen-like model. Not all of that study's levels are settled.", "At a charge of +3, it has 6 Se at 2.53 Å. At a charge of +2, with one unpaired electron and 74% of the atoms' spin on one Al and six W, it has 6 Se at 2.56 Å. At a charge of +1, it has 6 Se at 2.60 Å.", "The defect's own relaxation in HSE06 gained 0.02 eV at +3, 0.01 eV at +2 and 0.00 eV at +1.", "At a charge of +2 the defect can capture an electron from the conduction-band bottom, which frees 1.17 eV. The atoms then move, by 2.5 amu^½ Å in mass-weighted distance, and give 0.05 eV to phonons, so the emission peaks at 1.12 eV. They relax too little within the cell for the phonons' energy to be told from noise, but by a classical estimate the band is 0.12 eV wide at half its height at 300 K. As it came, that energy is 19 meV, for a Huang–Rhys factor of 2.4, which is only for information. The two states' parabolas cross 6.8 eV up, which is the classical barrier to capture without light. Any error in HSE06's gap passes into these energies. With so little relaxation the barrier can't be told from noise either. In our one test, HSE06 put the emission of C in GaN 0.6 eV too low.", "No run was made at a charge of 0, so a deeper state there isn't ruled out. No run was made at a negative charge, since the search stops where PBEsol shows no level of the defect's own for more electrons, so such a state isn't ruled out. That near the valence-band top, and at so high a charge, (+3/+2) may not lie in the gap at all, given the error of the correction for the cell's size.", "The functionals r²SCAN+rVV10, HSE06 and DD-RSH-CAM agree that this defect can turn positive (a donor level), but not on its charges: in r²SCAN+rVV10 it is stable at a charge of +2, +1 and 0; in HSE06 and DD-RSH-CAM at +3, +2, +1 and 0. A level counts here however deep it is, and needn't dope the crystal. In r²SCAN+rVV10 a state at a disputed charge isn't counted, so that difference may not be real. Further charges may be stable in each. Of the levels that can be compared, (+2/+1) differs most: r²SCAN+rVV10, HSE06 and DD-RSH-CAM put it 23%, 23% and 22% of the way up their gaps, and differ by 1% of the gap. These results aren't independent: each hybrid starts from r²SCAN+rVV10's structures and spins and tries no other charge, and r²SCAN+rVV10 takes HSE06's band edges.", "Across a series of dopants between the atoms in this crystal, r²SCAN+rVV10, HSE06 and DD-RSH-CAM mostly agree on the trend of the levels that all three give as values. Among 8 dopants, 18 pairs of those levels have the same charges and lie at least 5% of the gap apart in some functional, and all three put 17 of these pairs in the same order. That leaves out any level that one of them doesn't settle, on which they may agree less. On whether a dopant can turn positive, negative, both or neither anywhere in the gap, they agree for 10 of the 11 whose stable charges all three give."]}, "run_times": {"this_property": ["Our DFT code, r²SCAN single point, 2 runs (6 atoms): 4 s (363 k-points) and 6 s (98 k-points) on 4 vCPUs.", "Our DFT code, r²SCAN single point with band energies, 3 runs (6 atoms): from 4 s (98 k-points, bands at 27 k-points) to 15 s (243 k-points, bands at 4 k-points) on 4 vCPUs, summing to 28 s.", "Our DFT code, HSE06 single point with band energies (6 atoms, 128 k-points, bands at 3 k-points): 21 s on 16 vCPUs (AMD EPYC).", "Our DFT code, r²SCAN DFPT Γ-point phonons, permittivity and Born charges with their ground state (6 atoms, 128 k-points, further k-points of its own for the field's response): 44 s on 4 vCPUs (AMD EPYC 9R45).", "pydefect, finite-size charge corrections, 21 runs: 2 to 3 s each on 4 vCPUs (AMD EPYC), summing to 55 s.", "Its runs, timed or not, include those on the perfect crystal, and the semilocal search for the defect's structures."]}}